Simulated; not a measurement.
{"formula": "LaScO3", "space_group": "Pnma", "property": "lattice thermal conductivity", "of": {"temperature_K": 300}, "method": {"name": "the phonons' Boltzmann equation with three-phonon, four-phonon and isotope scattering, and wave-like tunnelling between branches, on forces from r²SCAN", "program": "The DFT code, phono3py 4.13 and FourPhonon 1.3, with our own scripts for the force constants", "known_error": "In our test of r²SCAN near 300 K on 44 crystals that are bonded in three dimensions, it lay typically 13% above single crystals' measured values and 50% above polycrystals', and one in ten was off by a factor of 2."}, "notes": ["The conductivity is a mean over directions, for the perfect lattice as it is at 0 K, whether or not that survives to this temperature.", "The force constants were fitted to the forces in 70 randomly displaced supercells, with Born charges found by perturbation theory with r²SCAN.", "The strongest bonds set the cubic forces' share, which says little of a loosely held atom.", "The carriers' medians are weighted by the heat that each mode carries, and that of the free path needn't be the product of the other two. These medians follow whichever modes still carry the heat, so more scattering can raise them.", "Branches are counted from the lowest at each wavevector.", "The phonons' mesh has 315 wavevectors, and a listed mode's share of the heat is that of all its equivalent wavevectors together. The modes nearest Γ also stand for the longer waves that the mesh misses, so their shares, and those of the lowest frequencies, depend on the mesh.", "Tunnelling between branches is in the conductivity, and is left out of the shares of the heat and of the medians. Tunnelling isn't calculated again for any figure in grains, with one isotope or without four-phonon scattering.", "The grains' walls are taken to scatter every phonon.", "Wavevectors q are in the reciprocal axes of the conventional cell.", "The remaining notes are on the crystal's structure and ground state.", "The gap in r²SCAN is typically 20 to 30% too narrow, by our tests."], "values": {"conductivity_W_per_m_K": 5.2, "conductivity_by_axis_W_per_m_K": {"a": 4.7, "b": 5.2, "c": 5.5}, "isotopically_pure_conductivity_W_per_m_K": 5.2, "conductivity_in_100_nm_grains_W_per_m_K": 3.1, "lattice_thermal_diffusivity_mm2_per_s": 2.0, "isochoric_heat_capacity_MJ_per_m3_K": 2.53, "heat_carriers": {"median_free_path_nm": 72, "median_speed_km_per_s": 3.3, "median_lifetime_ps": 19, "percent_of_heat_capacity_that_carries_half_the_heat": 0.31}, "frequency_below_which_heat_is_carried_cm-1": {"50%": 54, "90%": 239}, "percent_of_heat_by_frequency_cm-1": {"0 to 50": 42, "50 to 100": 39, "100 to 150": 5, "150 to 200": 2, "200 to 250": 4, "250 to 300": 4, "300 to 350": 2, "over 350": 3}, "percent_of_heat_by_branch": {"1": 23, "2": 28, "3": 28, "4": 1, "5": 0, "6": 0, "7 to 60": 19}, "modes_that_carry_the_most_heat": [{"branch": 3, "at": "q = (0, 0, 1/9)", "equivalent_wavevectors": 2, "frequency_cm-1": 46, "speed_km_per_s": 6.8, "lifetime_ps": 52, "percent_of_heat": 7.2}, {"branch": 3, "at": "q = (0, 1/5, 0)", "equivalent_wavevectors": 2, "frequency_cm-1": 54, "speed_km_per_s": 6.1, "lifetime_ps": 28, "percent_of_heat": 4.4}, {"branch": 3, "at": "q = (1/7, 0, 0)", "equivalent_wavevectors": 2, "frequency_cm-1": 52, "speed_km_per_s": 5.5, "lifetime_ps": 32, "percent_of_heat": 4.2}, {"branch": 1, "at": "q = (0, 1/5, 0)", "equivalent_wavevectors": 2, "frequency_cm-1": 32, "speed_km_per_s": 3.8, "lifetime_ps": 60, "percent_of_heat": 3.6}, {"branch": 2, "at": "q = (0, 0, 1/9)", "equivalent_wavevectors": 2, "frequency_cm-1": 25, "speed_km_per_s": 3.8, "lifetime_ps": 80, "percent_of_heat": 3.5}, {"branch": 2, "at": "q = (1/7, 0, 0)", "equivalent_wavevectors": 2, "frequency_cm-1": 34, "speed_km_per_s": 3.9, "lifetime_ps": 53, "percent_of_heat": 3.5}, {"branch": 3, "at": "q = (0, 1/5, 1/9)", "equivalent_wavevectors": 4, "frequency_cm-1": 70, "speed_km_per_s": 5.8, "lifetime_ps": 15, "percent_of_heat": 3.4}, {"branch": 2, "at": "q = (1/7, 0, 1/9)", "equivalent_wavevectors": 4, "frequency_cm-1": 41, "speed_km_per_s": 3.6, "lifetime_ps": 39, "percent_of_heat": 3.4}], "heat_capacity_weighted_anharmonic_linewidth_percent_of_frequency": 2.6, "cubic_forces_at_classical_thermal_displacements_percent_of_harmonic": 14, "four_phonon_percent_of_heat_carrying_phonons_scattering": 7, "tunnelling_percent_of_conductivity": 8}, "structure": {"cell": {"a": 5.795, "b": 8.097, "c": 5.678}, "sites": [["La", "4c", 0.0439, 0.25, 0.4891], ["Sc", "4a", 0, 0, 0], ["O", "4c", 0.4678, 0.25, 0.5979], ["O", "8d", 0.2041, 0.5521, 0.7042]], "relaxed_in": "r²SCAN", "starting_structure": "a measured one from the Crystallography Open Database"}, "ground_state": {"method": "r²SCAN", "program": "dft", "energy_above_hull_meV_per_atom": 0, "magnetic_order": "none"}, "notes_on_the_results": {"notes": ["The conductivity would be 7% higher without four-phonon scattering, and unchanged in the relaxation-time approximation.", "Our own correction for the longest sound waves, which phono3py's mesh samples poorly, gives 20% of the conductivity.", "A separate calculation of its harmonic spectrum, by frozen waves, found no imaginary mode at its own wavevectors."]}, "run_times": {"this_property": ["Drawing of randomly displaced supercells: 2 s on 4 vCPUs (Intel Xeon).", "r²SCAN single point, 74 runs: from 7 s (60 atoms, 6 k-points) to 63 s (100 atoms, 9 k-points) on 16 vCPUs, summing to 22 min.", "r²SCAN DFPT permittivity and Born charges with their ground state (20 atoms, 36 k-points, 144-point k-mesh for the field's response in a reduced basis): 2.5 min on 16 vCPUs (Intel Xeon).", "phono3py and FourPhonon, phonon Boltzmann transport with three-phonon scattering and randomly sampled four-phonon processes, after a fit of force constants to given forces (20 atoms, 315 three-phonon q-points): 4.0 min on 16 vCPUs (AMD EPYC).", "Together these used 7.7 vCPU-hours."]}}